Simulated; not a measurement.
{"formula": "GaAl3N4", "space_group": "Pmn2_1", "property": "doping limits", "method": {"name": "r²SCAN supercells of the charged native defects, at one k-point, corrected for their size, and set against HSE06's band edges", "program": "VASP 6.6.1, with our DFT code for the band edges and the permittivity, and pydefect 0.10.1 for the correction", "known_error": "Where two crystals' limits differed by 0.75 eV or more, the one with the lower value had reached the higher measured carrier density in 26 of 26 p-type pairs, mostly against three oxides, and 36 of 47 n-type ones, and in wide gaps the limits can be too hopeful by 0.7 eV or more."}, "notes": ["The limits are from vacancies of Ga, Al and N; interstitial Ga, Al and N; the antisites N on Ga, N on Al, Ga on N, Al on N and Ga on Al. Net charges are in brackets, with any spin. With its electrons paired, each is taken at its usual charges, or, if it has none, at growing charges of both signs, up to one that is too great for it, and beyond 4 only as far as its ions' full charges lead. Unpaired electrons are tried where one of those states has a level for them. A listed state needn't be the defect's stable one anywhere in the gap, and at a high charge may include carriers that the host traps beside it. The supercell has 64 atoms, and its images lie 9.7 Å apart. There, at one mean-value k-point, away from Γ, VASP relaxed 172 defect structures with PBEsol, and then, with r²SCAN, each defect's best at each charge that it held. A relaxation stops, often at its first step in the second functional, once it is predicted to gain under 4 meV more in the first or 8 meV in the second, and that gain is counted. One that runs out of steps may have up to 50 meV left. The size correction (after Kumagai and Oba) uses a static permittivity of 8.1 to 9.4 by axis.", "A limit is the Fermi level at which the first of these native defects costs nothing, and says nothing of whether a dopant dissolves or is shallow.", "The remaining notes are on the crystal's structure and ground state.", "The gap in r²SCAN is typically 20 to 30% too narrow, by our tests."], "caution": "Some of these results are doubtful; see the notes after them.", "structure": {"cell": {"a": 6.248, "b": 5.41, "c": 5.039}, "sites": [["Ga", "2a", 0, 0.1661, 0], ["Al", "2a", 0, 0.8314, 0.4996], ["Al", "4b", 0.2499, 0.3339, 0.4995], ["N", "2a", 0, 0.1651, 0.3899], ["N", "2a", 0, 0.8248, 0.876], ["N", "4b", 0.2444, 0.6631, 0.3758]], "relaxed_in": "r²SCAN", "starting_structure": "a calculated one from the Alexandria database"}, "values": {"host_band_gap_eV": 4.96, "p_type_limit_above_valence_band_eV": 0.29, "n_type_limit_below_conduction_band_eV": -0.04, "growth_for_these_limits": "the best for each doping"}, "ground_state": {"method": "r²SCAN", "program": "our DFT code", "energy_above_hull_meV_per_atom": 2, "magnetic_order": "none"}, "notes_on_the_results": {"notes": ["Aligned by the mean electrostatic potential, HSE06's valence-band top lies 0.64 eV below r²SCAN's, and its conduction-band bottom 0.12 eV above r²SCAN's, whose gap is 4.20 eV with the supercell's settings. The chemical potentials are bounded by the crystal's competing phases, calculated in our DFT code with r²SCAN at 0 K, and by N₂ at 1000 K and 1 bar, with free energies from CODATA and the NIST-JANAF tables. Any lower form of its own formula is ignored. These energies put the crystal 2 meV per atom above its competing phases of other formulas, which is within the functional's error, so it is taken as level with them, which narrows the chemical potentials' range or fixes them.", "p-type limit: 0.29 eV, counted from the valence-band top into the gap. With the Fermi level there, the N vacancy (3+) costs nothing. This is with chemical potentials, counted from the elements at 0 K, of −0.28 eV for Ga, −2.23 eV for Al and −1.03 eV for N, in equilibrium with N₂ gas at 1000 K and 1 bar, solid AlN from the Materials Project and solid GaN from the Materials Project.", "In that growth, with the Fermi level at the valence-band top, the formation energies, in the order in which the donors would pin it, are −0.86 eV for the N vacancy (3+), −0.12 eV for the N vacancy (2+, spin 1/2), −0.18 eV for Ga on N (4+), 0.10 eV for interstitial Al (3+), 0.82 eV for Ga on N (5+, spin 1/2), 0.77 eV for Al on N (4+), 0.74 eV for interstitial Ga (3+), 1.30 eV for Al on N (5+, spin 1/2), 2.12 eV for Ga on N (6+), 2.31 eV for Al on N (6+), 1.54 eV for Ga on N (3+, spin 1/2), 0.76 eV for the N vacancy (+), 3.00 eV for Al on N (3+, spin 1/2), 3.13 eV for interstitial N (3+), 2.94 eV for interstitial Ga (2+, spin 1/2), 3.03 eV for interstitial N (2+, spin 1/2), 3.64 eV for Ga on N (2+), 3.80 eV for interstitial Al (2+, spin 1/2), 5.56 eV for N on Al (2+), 5.83 eV for Al on N (2+), 6.10 eV for N on Ga (2+), 3.57 eV for interstitial N (+, spin 1), 5.44 eV for interstitial Ga (+), 6.09 eV for Ga on N (+, spin 1/2), 7.29 eV for N on Ga (+, spin 1/2), 7.68 eV for N on Al (+, spin 1/2) and 9.17 eV for Al on N (+, spin 1/2). Where a defect costs more at a greater charge, by these energies it never takes that charge with the Fermi level in the gap. Around the N vacancy (3+), its 3 nearest Al (at first 1.89 Å away) move about 0.5 Å outwards, and its nearest Ga (at first 1.95 Å away) moves about 0.4 Å outwards.", "n-type limit: −0.04 eV, counted from the conduction-band bottom into the gap, and so inside the band. Only with the Fermi level there would the Ga vacancy (3−) cost nothing. In a gap this wide, the error in that edge leaves it open whether n-type doping is hindered. This is with chemical potentials, counted from the elements at 0 K, of 0.00 eV for Ga, −1.96 eV for Al and −1.31 eV for N, in equilibrium with elemental Ga, solid AlN from the Materials Project and solid GaN from the Materials Project.", "In that growth, with the Fermi level at the conduction-band bottom, the formation energies, in the order in which the acceptors would pin it, are 0.11 eV for the Ga vacancy (3−), 0.29 eV for the Al vacancy (3−), 2.09 eV for the Ga vacancy (2−, spin 1/2), 2.32 eV for the Al vacancy (2−, spin 1/2), 6.99 eV for N on Al (6−), 5.02 eV for N on Ga (4−), 7.68 eV for N on Ga (6−), 6.50 eV for N on Al (5−, spin 1/2), 6.71 eV for N on Ga (5−, spin 1/2), 4.23 eV for interstitial N (3−), 5.66 eV for N on Al (4−), 6.04 eV for the N vacancy (4−, spin 1/2), 4.75 eV for the N vacancy (3−), 4.96 eV for N on Ga (3−, spin 1/2), 5.18 eV for N on Al (3−, spin 1/2), 3.94 eV for the N vacancy (2−, spin 1/2), 7.98 eV for Ga on N (4−), 7.29 eV for Ga on N (3−, spin 1/2), 4.89 eV for interstitial N (2−, spin 1/2), 13.37 eV for Al on N (5−, spin 1/2), 11.63 eV for Al on N (4−), 6.19 eV for Ga on N (2−), 6.37 eV for N on Ga (2−), 6.85 eV for N on Al (2−), 3.69 eV for interstitial N (−), 11.11 eV for Al on N (3−, spin 1/2), 3.87 eV for the N vacancy (−), 10.23 eV for Al on N (2−), 6.89 eV for Ga on N (−, spin 1/2), 7.50 eV for N on Ga (−, spin 1/2), 7.63 eV for N on Al (−, spin 1/2) and 10.64 eV for Al on N (−, spin 1/2). Where a defect costs more at a greater charge, by these energies it never takes that charge with the Fermi level in the gap. Around the Ga vacancy (3−), its 4 nearest N (at first 1.95 Å away) move about 0.2 Å outwards.", "HSE06 often falls short in a gap this wide. DD-RSH-CAM, a hybrid whose exact exchange follows the crystal's screening in r²SCAN, puts the band edges 5.7 eV apart, by our DFT code and without spin–orbit coupling. With its edges in place of HSE06's, the same defects would give a p-type limit of 0.86 eV and an n-type limit of 0.16 eV. In our tests on four oxides and nitrides, published n-type limits lay within about 0.2 eV of DD-RSH-CAM's, and three p-type ones between the two hybrids'.", "N on Ga (4+), N on Ga (3+), N on Al (4+) and N on Al (3+) are left out, since each doesn't hold that charge here, and takes electrons from the valence band or from distant atoms. Ga on Al (2−) and Ga on Al (−) are left out, since each doesn't hold that charge here, and gives electrons to the conduction band or to distant atoms. Whether a defect holds a charge was tested only in PBEsol or r²SCAN, so a state that is left out might be held with the Fermi level between r²SCAN's band edge and HSE06's. Both limits lie beyond r²SCAN's own band edges, so such a state could pin the Fermi level sooner."]}, "run_times": {"this_property": ["Our DFT code, r²SCAN single point (16 atoms, 54 k-points): 5 s on 4 vCPUs (AMD EPYC).", "Our DFT code, HSE06 single point (16 atoms, 36 k-points): 19 s on 16 vCPUs (AMD EPYC).", "Our DFT code, r²SCAN single point with band energies (16 atoms, 108 k-points, bands at 4 k-points): 7 s on 4 vCPUs (AMD EPYC).", "Our DFT code, r²SCAN DFPT Γ-point phonons, permittivity and Born charges with their ground state (16 atoms, 54 k-points, further k-points of its own for the field's response): 25 s on 16 vCPUs (AMD EPYC).", "pydefect, finite-size charge corrections, 232 runs: 1 to 3 s each on 4 vCPUs, summing to 9.3 min.", "Our DFT code, r²SCAN DFPT permittivity and Born charges with their ground state (16 atoms, 54 k-points, further k-points of its own for the field's response): 11 s on 16 vCPUs (AMD EPYC).", "Our DFT code, RPA@r²SCAN dielectric matrix at one q-point with its ground state (16 atoms, 4 k-points, 711 empty bands, 150 eV screening cutoff): 18 s on 16 vCPUs (AMD EPYC).", "Our DFT code, DD-RSH-CAM single point (16 atoms, 36 k-points): 33 s on 16 vCPUs (AMD EPYC).", "Its runs, timed or not, include those on the perfect crystal, and any on an element, but not those behind its hull of competing phases."]}}